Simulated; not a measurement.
{"material": "amorphous Y₈₄Hf₉Ti₇ oxide", "family": "amorphous high-κ oxides", "design": {"base": "Y", "second": "Ti", "second_percent": 7, "third": "Hf", "third_percent": 9, "fourth": null, "fourth_percent": 0, "nitrogen": 0}, "nominal_atomic_percent": {"Hf": 3.49, "O": 61.24, "Ti": 2.71, "Y": 32.56}, "method": "One cell of this glass, which learned potentials quenched from the melt and DFT then relaxed. One cell's values scatter about the glass's. Springs kept the hot anions from pairing. So fast a quench leaves more disorder than a real glass has, and the composition may really crystallise or unmix. VASP then calculated the cells in r²SCAN+rVV10 at one k-point, without spin. A cell counts as relaxed if no force is over 0.15 eV/Å. A learned potential proposes how the ions follow a strain or a field, and directions in which it slides are pinned. That can leave one cell's modulus a fifth too high. The moduli are Voigt's averages, an upper bound. Neighbours are counted within 1.32 times the cation's usual distance to its three nearest anions, and their means are over the cations. The mean bond length averages each kind of bond's median. The formation energy is from the elements' crystals and molecules, whose runs had their own cutoff and k-meshes, with no correction. The electrons' responses are plain r²SCAN's. The spectrum is of independent electrons on a finer mesh, with the empty bands raised by HSE06's shift. Tauc's line is fitted where α is 30,000 to 200,000 per cm, and no gap is given where it ends well below the cells' lowest transitions. The index is at 633 nm, from ε∞ in a finite field, with that spectrum's dispersion.", "check_against_measurements": {"summary": "Against measurements on dense films and bulk glasses of oxides and oxynitrides, this method's mean error, and its root-mean-square error in a change, were: density 1% low and 5% (45 cases); Young's modulus 18% low and 21% (29 cases); index 1% high and 3% (34 cases); dielectric constant κ 3% low and 37% (76 cases); Tauc gap 13% low and 23% (31 cases, and 1 with no value). Over amorphous materials of all sorts, they were 1% high and 2% for 50 bond lengths, and 1% high and 13% for 53 coordination numbers. No formation energy or thermal conductivity was compared.", "properties": {"density": {"bar": "met", "least_change_taken_as_resolved": "12%"}, "Young's modulus": {"bar": "missed, with an error in a change of 21% (23% among films), against a bar of 11% and 64% for predicting no change", "least_change_taken_as_resolved": "26%"}, "refractive index": {"bar": "missed, with an error in a change of 4.1% among films, against a bar of 3.5% and 19% for predicting no change", "least_change_taken_as_resolved": "7%"}, "dielectric constant κ": {"bar": "missed, with an error in a change of 37% (45% among films), against a bar of 15% and 90% for predicting no change", "least_change_taken_as_resolved": "57%"}, "Tauc gap": {"bar": "missed, with an error in a change of 23%, against a bar of 9% and 39% for predicting no change", "least_change_taken_as_resolved": "26%"}, "mean bond length": {"bar": "missed, with an error in a change of 2.7% among films, against a bar of 2% and 22% for predicting no change", "least_change_taken_as_resolved": "4%"}, "mean coordination number": {"bar": "missed, with an error in a change of 13% (15% among films), against a bar of 10% and 69% for predicting no change", "least_change_taken_as_resolved": "17%"}}}, "atoms_in_the_cell": {"Hf": 4, "O": 60, "Ti": 2, "Y": 32}, "density_g_per_cm3": 5.645, "youngs_modulus_gpa": 128.532, "mean_coordination": 6.368, "mean_bond_length_angstrom": 2.26, "formation_energy_ev_per_atom": -3.798, "bulk_modulus_gpa": 107.583, "shear_modulus_gpa": 49.402, "failures": [], "structure_from_the_learned_potential": {"cubic_cell_side_angstrom": 11.081, "positions_angstrom": {"Hf": [[6.706, 1.916, 9.764], [0.702, 10.689, 5.712], [4.727, 9.417, 10.096], [9.689, 1.777, 1.048]], "O": [[5.113, 1.895, 8.499], [4.736, 8.927, 0.999], [7.715, 3.646, 9.614], [0.76, 4.677, 6.362], [2.089, 2.193, 8.687], [7.453, 9.905, 1.878], [6.728, 5.389, 1.767], [3.184, 10.753, 9.706], [0.533, 10.388, 9.68], [4.496, 5.477, 3.617], [9.499, 6.811, 7.258], [5.306, 2.671, 2.636], [5.792, 0.224, 10.907], [7.169, 5.188, 5.915], [10.601, 0.719, 7.015], [2.925, 2.721, 0.391], [8.442, 1.343, 2.583], [9.353, 3.49, 4.18], [7.054, 7.63, 3.362], [3.948, 6.548, 6.201], [4.481, 8.334, 3.875], [9.002, 3.7, 1.393], [10.526, 9.153, 4.96], [8.966, 9.349, 10.553], [6.755, 2.337, 5.078], [9.964, 8.463, 2.222], [3.106, 8.142, 9.996], [2.706, 3.059, 3.654], [9.774, 6.24, 3.867], [10.995, 5.709, 0.973], [0.587, 7.806, 9.729], [3.956, 5.752, 0.626], [10.678, 0.019, 1.37], [1.977, 10.275, 7.282], [4.858, 10.952, 5.909], [10.745, 0.707, 4.279], [4.16, 3.176, 6.224], [8.27, 0.859, 10.79], [1.611, 8.183, 1.595], [6.487, 8.466, 5.986], [4.677, 0.048, 3.063], [8.388, 6.349, 10.766], [2.433, 0.283, 1.518], [11.0, 4.66, 9.02], [8.015, 10.513, 4.957], [2.092, 7.881, 7.523], [2.207, 0.94, 5.327], [2.502, 5.475, 9.184], [6.721, 9.616, 9.542], [10.518, 2.02, 10.115], [0.351, 2.589, 1.744], [5.249, 4.792, 8.601], [5.483, 3.054, 10.978], [9.212, 3.174, 6.929], [4.597, 9.141, 8.002], [5.892, 7.228, 9.786], [1.937, 9.364, 4.415], [1.531, 5.685, 3.564], [7.617, 1.069, 8.053], [8.63, 9.469, 7.685]], "Ti": [[1.894, 9.183, 8.929], [7.469, 10.315, 0.15]], "Y": [[3.636, 3.571, 9.531], [0.528, 7.66, 3.541], [3.785, 4.116, 2.065], [5.806, 6.575, 5.044], [6.496, 10.309, 7.289], [1.434, 1.377, 3.157], [8.035, 7.826, 9.178], [0.145, 2.941, 7.809], [4.504, 1.239, 1.175], [10.976, 9.11, 0.382], [3.151, 9.529, 2.487], [7.413, 3.31, 2.98], [1.494, 1.15, 10.679], [1.89, 6.492, 0.038], [9.642, 4.584, 10.55], [0.588, 6.343, 7.933], [9.362, 4.99, 5.813], [6.258, 3.485, 6.997], [2.772, 4.785, 5.204], [9.543, 0.068, 8.853], [3.54, 8.858, 5.978], [8.741, 8.374, 5.852], [3.375, 0.908, 7.457], [6.215, 9.755, 3.875], [8.574, 6.757, 2.038], [5.18, 7.005, 2.049], [4.594, 1.751, 4.57], [8.89, 1.613, 5.458], [10.919, 4.468, 2.792], [6.357, 5.16, 10.598], [9.391, 10.399, 3.143], [4.148, 6.735, 8.423]]}}, "structure_relaxed_by_dft": {"cubic_cell_side_angstrom": 11.073, "positions_angstrom": {"Hf": [[6.692, 1.912, 9.764], [0.701, 10.699, 5.708], [4.742, 9.384, 10.084], [9.691, 1.787, 1.045]], "O": [[5.097, 1.908, 8.504], [4.738, 8.932, 1.009], [7.693, 3.652, 9.58], [0.743, 4.669, 6.36], [2.077, 2.191, 8.687], [7.447, 9.917, 1.873], [6.7, 5.366, 1.763], [3.174, 10.719, 9.696], [0.523, 10.377, 9.664], [4.492, 5.459, 3.612], [9.487, 6.811, 7.276], [5.351, 2.623, 2.629], [5.78, 0.213, 10.866], [7.168, 5.18, 5.9], [10.583, 0.728, 7.014], [2.937, 2.702, 0.385], [8.445, 1.348, 2.584], [9.369, 3.479, 4.196], [7.023, 7.618, 3.336], [3.937, 6.541, 6.188], [4.463, 8.316, 3.877], [9.0, 3.71, 1.397], [10.532, 9.149, 4.977], [8.963, 9.347, 10.536], [6.763, 2.334, 5.091], [9.939, 8.456, 2.221], [3.104, 8.125, 9.99], [2.75, 3.055, 3.623], [9.753, 6.243, 3.875], [10.97, 5.724, 0.984], [0.592, 7.792, 9.727], [3.966, 5.74, 0.606], [10.664, 0.017, 1.349], [1.973, 10.267, 7.271], [4.847, 10.938, 5.896], [10.74, 0.709, 4.274], [4.167, 3.176, 6.228], [8.251, 0.875, 10.794], [1.605, 8.164, 1.592], [6.487, 8.451, 5.978], [4.648, 0.041, 3.069], [8.364, 6.356, 10.759], [2.423, 0.27, 1.509], [10.996, 4.663, 9.025], [8.007, 10.498, 4.947], [2.099, 7.875, 7.524], [2.194, 0.981, 5.35], [2.494, 5.465, 9.17], [6.735, 9.615, 9.516], [10.498, 2.027, 10.116], [0.357, 2.583, 1.76], [5.248, 4.805, 8.595], [5.486, 3.05, 10.989], [9.182, 3.183, 6.949], [4.595, 9.137, 7.988], [5.866, 7.258, 9.79], [1.931, 9.409, 4.401], [1.51, 5.691, 3.59], [7.602, 1.071, 8.048], [8.634, 9.469, 7.671]], "Ti": [[1.899, 9.194, 8.93], [7.467, 10.308, 0.14]], "Y": [[3.635, 3.565, 9.515], [0.512, 7.654, 3.537], [3.865, 4.085, 2.031], [5.796, 6.564, 5.041], [6.491, 10.303, 7.274], [1.453, 1.375, 3.164], [8.041, 7.818, 9.152], [0.143, 2.941, 7.809], [4.499, 1.197, 1.172], [10.964, 9.083, 0.381], [3.135, 9.511, 2.487], [7.422, 3.306, 2.996], [1.489, 1.144, 10.674], [1.886, 6.476, 0.035], [9.618, 4.584, 10.534], [0.594, 6.342, 7.931], [9.363, 4.989, 5.822], [6.301, 3.48, 7.023], [2.786, 4.771, 5.187], [9.53, 0.067, 8.853], [3.529, 8.857, 5.975], [8.741, 8.364, 5.844], [3.364, 0.926, 7.434], [6.202, 9.745, 3.86], [8.56, 6.739, 2.028], [5.166, 7.001, 2.051], [4.613, 1.756, 4.571], [8.889, 1.61, 5.468], [10.914, 4.465, 2.803], [6.339, 5.169, 10.586], [9.381, 10.406, 3.131], [4.131, 6.732, 8.408]]}}, "run_times": ["melt and quench on the learned potential PET-MAD-S 1.6 (with VASP's single points, to correct its pressure), 6 runs (98 to 101 atoms): 6,590 to 10,818 s each on 4 vCPUs (AMD EPYC).", "r²SCAN+rVV10 relaxation in VASP, 6 runs (98 to 101 atoms): 513 to 760 s each on 16 vCPUs (AMD EPYC).", "r²SCAN response to a field in VASP, 4 runs (98 to 101 atoms): 2,272 to 2,781 s each on 16 vCPUs (AMD EPYC).", "r²SCAN+rVV10 force constants in VASP, 4 runs (98 to 101 atoms): 528 to 868 s each on 16 vCPUs (AMD EPYC, Intel Xeon).", "r²SCAN+rVV10 elastic constants in VASP, 6 runs (98 to 101 atoms): 1,281 to 1,964 s each on 16 vCPUs (AMD EPYC, Intel Xeon).", "HSE06 levels in VASP, 4 runs (98 to 101 atoms): 434 to 842 s each on 16 vCPUs (AMD EPYC, Intel Xeon).", "r²SCAN optical spectrum in VASP, 4 runs (98 to 101 atoms): 1,070 to 1,776 s each on 16 vCPUs (AMD EPYC)."]}